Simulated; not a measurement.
{"material": "amorphous Zr₇₄Ir₂₆", "nominal_atomic_percent": {"Ir": 26.0, "Zr": 74.0}, "how_its_cells_were_made": "The learned potential PET-MAD-S 1.6 cooled 6 melts of about 100 atoms (starting temperature 2200 to 2400 K) at 17 to 19 K/ps, with its pressure corrected to DFT's, to 45% of their starting temperature, and then to 300 K in a few ps. VASP, in r²SCAN at one k-point, without spin, then relaxed each glass's atoms and volume at 0 K. So fast a quench leaves more disorder than a real glass has, and the composition may really crystallise or unmix.", "cell": "Number 5 of 6. One cell's values scatter about the glass's.", "atoms_in_the_cell": {"Ir": 26, "Zr": 74}, "structure": {"method": "A learned potential's quench, relaxed in r²SCAN by VASP.", "cubic_cell_side_angstrom": 12.795, "positions_angstrom": {"Ir": [[4.1, 9.09, 11.49], [1.44, 6.99, 9.02], [11.68, 11.1, 5.21], [9.31, 11.48, 0.76], [9.73, 6.24, 3.44], [5.87, 1.15, 12.47], [5.03, 6.0, 5.26], [5.35, 9.07, 5.93], [5.95, 2.06, 7.38], [4.22, 3.19, 9.72], [12.04, 9.04, 12.26], [6.91, 7.16, 6.91], [8.93, 1.97, 2.69], [7.77, 5.16, 11.54], [12.59, 3.8, 6.37], [6.22, 6.91, 1.51], [12.1, 5.36, 12.44], [8.25, 10.23, 3.26], [8.24, 11.51, 9.18], [8.78, 12.09, 5.91], [3.93, 11.51, 9.56], [1.79, 6.82, 2.45], [10.52, 6.56, 8.73], [3.17, 10.27, 4.05], [10.94, 8.66, 6.82], [12.74, 0.15, 11.36]], "Zr": [[1.28, 4.54, 1.41], [10.0, 3.71, 11.15], [10.45, 8.87, 4.1], [1.07, 0.26, 1.0], [7.6, 4.09, 6.66], [1.31, 10.7, 11.6], [5.67, 9.55, 1.4], [7.93, 6.1, 9.07], [11.44, 0.87, 6.37], [1.11, 11.98, 4.1], [3.75, 12.33, 2.21], [12.19, 5.27, 3.94], [5.72, 9.14, 8.77], [10.05, 3.28, 4.84], [7.52, 4.33, 3.51], [5.28, 5.08, 7.87], [8.42, 0.58, 11.29], [4.51, 4.84, 2.4], [3.32, 7.54, 6.82], [11.84, 7.31, 1.6], [4.1, 7.83, 3.52], [3.46, 2.36, 0.38], [2.23, 9.69, 1.55], [10.65, 0.9, 0.55], [4.26, 0.44, 5.02], [6.26, 12.01, 7.16], [8.53, 1.21, 7.91], [5.74, 0.5, 9.89], [2.37, 4.54, 7.83], [3.99, 6.76, 10.02], [10.41, 3.86, 7.87], [0.69, 9.68, 6.72], [2.55, 1.01, 10.75], [12.49, 5.19, 9.76], [2.63, 2.26, 3.16], [7.05, 10.64, 11.47], [7.16, 3.16, 9.83], [5.98, 10.98, 4.24], [10.02, 12.44, 3.57], [6.66, 7.67, 11.67], [10.75, 3.86, 1.6], [4.28, 11.68, 12.31], [10.22, 7.08, 11.42], [7.42, 1.29, 4.9], [8.12, 9.51, 6.26], [10.93, 0.99, 9.65], [10.57, 11.13, 7.82], [11.87, 10.63, 1.64], [3.8, 7.02, 0.39], [12.16, 8.75, 9.38], [3.45, 10.9, 6.7], [0.59, 2.37, 8.78], [2.5, 9.41, 9.19], [8.9, 8.92, 1.01], [7.09, 12.5, 1.6], [9.43, 6.49, 6.13], [1.23, 7.4, 11.79], [3.48, 1.2, 7.92], [2.32, 4.42, 11.11], [5.59, 2.09, 2.56], [7.3, 7.62, 3.84], [0.82, 8.55, 4.11], [2.29, 5.28, 4.67], [0.04, 2.7, 12.06], [12.34, 2.0, 3.38], [4.73, 3.32, 5.23], [0.79, 12.1, 8.55], [8.86, 8.95, 9.25], [7.76, 2.88, 0.49], [1.59, 2.0, 5.85], [0.01, 6.51, 6.77], [8.68, 5.91, 1.1], [5.3, 4.4, 11.97], [10.57, 10.97, 11.24]]}}, "density": {"method": "The volume that VASP's r²SCAN gave after the learned potential's quench.", "known_error": "Against 31 measured amorphous metals it was 3% high on average, and its root-mean-square error in a change was 9%.", "g_per_cm3": 9.31}, "resistivity": {"method": "Calculated by the Kubo–Greenwood formula, in r²SCAN without spin, by our plane-wave PAW DFT code, at 500 eV on a shifted 3×3×3 mesh. The formula's delta function is broadened to a half-width of 0.1 eV at 1/e of its height. The conductivity is averaged over the axes. The structure is VASP's relaxed one, with no thermal motion, so the temperature enters only by the Fermi function. Spin–orbit coupling, localisation beyond the cell, and a real sample's impurities, voids and surfaces are left out.", "known_error": "It narrowly missed our bar on 93 measured amorphous metals with under 40% of Mn, Fe and Co. It was about 10% low on average, and the root-mean-square error of the logarithm was 26% (32% among films), against 53% for one constant. By a split made afterwards, the 71 that are based on transition metals give 21% against 28%, with 83% of clearly different pairs in the right order, where our bar is 85%. All ten that measure over 300 µΩ cm came out at 0.4 to 0.7 of that. Only one of the 93 held nitrogen, and none was a boride or phosphide of an early transition metal.", "at_300_k_microohm_cm": 156.0, "at_other_broadenings_microohm_cm": {"0.05 eV": 157.0, "0.2 eV": 154.0, "0.4 eV": 149.0}, "notes_on_the_results": {"cautions": ["Among the checked alloys that were calculated at 100 to 200 µΩ cm, one constant did as well as this method (22%), so a small difference from another such alloy may not be real."]}}, "density_of_states": {"method": "Our sums over the same levels, in r²SCAN without spin, by our plane-wave PAW DFT code, each broadened by exp(−x²/s²) with s = 0.15 eV, and counting both spins.", "known_error": "It wasn't checked against measurements. A measured Sommerfeld coefficient is larger than the bare one, by the electrons' coupling to vibrations and spins.", "at_the_fermi_level_per_ev_and_atom": 0.94}, "run_times": ["r²SCAN ground state and Kubo–Greenwood sums in our DFT code (100 atoms): 438 s on 16 vCPUs (AMD EPYC)."]}